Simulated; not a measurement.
{"formula": "SrMg2Zn3", "space_group": "Cmcm", "property": "electric field gradients and quadrupole couplings", "method": {"name": "r²SCAN", "program": "dft", "known_error": "In our tests on 74 crystals, 83 quadrupole couplings of various elements lay typically 10% from the measured ones, and within 25% four times in five, though small ones can be far off."}, "notes": ["The gradients are for atoms at rest. Vzz is the tensor's principal value of largest size. A coupling is the size of eQVzz/h, for the isotope's tabulated quadrupole moment Q (Stone, IAEA, INDC(NDS)-0833, 2021). A site's number counts its element's sites in the structure's order."], "caution": "Some of these results are doubtful; see the notes after them.", "structure": {"cell": {"a": 10.795, "b": 8.35, "c": 5.976}, "sites": [["Sr", "4c", 0, 0.1775, 0.25], ["Mg", "8e", 0.2924, 0, 0], ["Zn", "4c", 0, 0.5793, 0.25], ["Zn", "8g", 0.1598, 0.7894, 0.25]], "relaxed_in": "r²SCAN", "starting_structure": "a calculated one from the Alexandria database"}, "values": {"sites": {"Sr": {"Vzz_1e21_V_per_m2": 0.09, "asymmetry": 0.14, "isotope": "87Sr", "quadrupole_coupling_size_MHz": 0.649, "highest_NQR_line_MHz": 0.108}, "Mg": {"Vzz_1e21_V_per_m2": 0.32, "asymmetry": 0.7, "isotope": "25Mg", "quadrupole_coupling_size_MHz": 1.55, "highest_NQR_line_MHz": 0.429}, "Zn1": {"Vzz_1e21_V_per_m2": -4.11, "asymmetry": 0.38, "Vzz_axis": "along a", "isotope": "67Zn", "quadrupole_coupling_size_MHz": 12.1, "highest_NQR_line_MHz": 3.54}, "Zn2": {"Vzz_1e21_V_per_m2": -5.21, "asymmetry": 0.22, "Vzz_axis": "at 14° to its shortest bond (to Zn)", "isotope": "67Zn", "quadrupole_coupling_size_MHz": 15.4, "highest_NQR_line_MHz": 4.57}}}, "ground_state": {"method": "r²SCAN", "program": "dft", "energy_above_hull_meV_per_atom": 32, "magnetic_order": "none"}, "notes_on_the_results": {"notes": ["At Sr and Mg, a coarser mesh of k-points may change the gradient by up to a quarter, or by 0.04 × 10²¹ V/m² where it is small."]}, "run_times": {"this_property": ["r²SCAN single point with electric field gradients, 2 runs (12 atoms): 12 s (336 k-points) and 17 s (672 k-points) on 16 vCPUs (AMD EPYC)."]}}